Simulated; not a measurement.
{"formula": "BaZn(CN2)2", "space_group": "Pbca", "property": "surface energy and band edges", "of": {"face": "(0 1 0)", "termination": "N, with Ba at 0.29 Å beneath it as cut"}, "method": {"name": "r²SCAN on a slab, with HSE06 for the band edges that are marked so", "program": "dft", "known_error": "In our tests on ten faces, ionisation energies were on average 0.4 eV off in HSE06 and 0.8 in r²SCAN, and up to 1.1 and 1.7 too low (MgO), and seven faces' affinities 0.3 and 0.4 eV off on average, and up to 0.9 and 1.2; the surface energy is untested."}, "notes": ["The band edges are the crystal's own, and leave out the face's states in the gap.", "The cut breaks 14.6 Ba–N (2.87 to 2.99 Å) bonds per nm², for the two new faces together.", "The slab is bare and stoichiometric. A learned potential (PET-OMat) chose its cut and starting positions, from which r²SCAN relaxed it, with its middle held. A reconstruction may have been missed.", "The remaining notes are on the crystal's structure and ground state.", "The gap in r²SCAN is typically 20 to 30% too narrow, by our tests."], "caution": "Some of these results are doubtful; see the notes after them.", "structure": {"cell": {"a": 6.882, "b": 11.915, "c": 11.934}, "sites": [["Ba", "8c", 0.0385, 0.1599, 0.1283], ["Zn", "8c", 0.2217, 0.5816, 0.8753], ["C", "8c", 0.0209, 0.1122, 0.4245], ["C", "8c", 0.0967, 0.6329, 0.6699], ["N", "8c", 0.0086, 0.5809, 0.5973], ["N", "8c", 0.0917, 0.6523, 0.0068], ["N", "8c", 0.132, 0.0763, 0.3519], ["N", "8c", 0.1861, 0.6841, 0.7428]], "relaxed_in": "r²SCAN", "starting_structure": "a measured one from the Crystallography Open Database", "slab": {"atoms": 128, "thickness_A": 23.8, "surface_cell": {"a": 6.88, "b": 11.93, "gamma": 90.0}}}, "values": {"surface_energy_J_per_m2": 0.62, "ionisation_energy_eV": 4.73, "electron_affinity_eV": 0.68, "ionisation_energy_hse06_eV": 5.27, "electron_affinity_hse06_eV": 0.29, "gap_at_face_eV": 3.09, "filled_surface_states_above_valence_top_eV": 0.31, "empty_surface_states_below_conduction_bottom_eV": 0.65, "tensile_surface_stress_averaged_over_directions_N_per_m": -0.8, "outer_atoms_move_out_from_slab_middle_A": {"N": 0.0}}, "ground_state": {"method": "r²SCAN", "program": "dft", "energy_above_hull_meV_per_atom": 0, "magnetic_order": "none"}, "notes_on_the_results": {"notes": ["The lowest of the face's empty states lies only 1.33 eV under the vacuum level, and so may reach well outside the face.", "Another cut of this face gives 0.53 J/m²."]}, "run_times": {"this_property": ["The learned potential PET-OMat, first guess at the structure, which DFT may not use (64 atoms): 15 s on 4 vCPUs (Intel Xeon).", "The learned potential PET-OMat, screening and relaxations of candidate slabs, 4 runs: from 4.2 min (at most 128 atoms, 1 face) to 24 min (at most 128 atoms, 9 faces) on 16 vCPUs (AMD EPYC), summing to 56 min.", "r²SCAN relaxation in a fixed cell, 9 runs (cell with vacuum): from 26 s (64 atoms, 6 k-points, 6 steps) to 2.5 min (192 atoms, 4 k-points, 6 steps) on 16 vCPUs (AMD EPYC), summing to 9.3 min.", "r²SCAN single point (128 atoms, 4 k-points, cell with vacuum): 4 s on one H100 GPU.", "r²SCAN single point, 12 runs: from 13 s (64 atoms, 6 k-points, cell with vacuum) to 1.8 min (192 atoms, 4 k-points, cell with vacuum) on 16 vCPUs (AMD EPYC), summing to 6.8 min.", "r²SCAN single point, 3 runs (64 atoms): from 39 s to 89 s (both of those: 18 k-points) on 4 vCPUs, summing to 3.1 min.", "r²SCAN single point with band energies, 6 runs: from 10 s (64 atoms, 8 k-points, bands at 1 k-point) to 5.0 min (192 atoms, 4 k-points, bands at 12 k-points, cell with vacuum) on 16 vCPUs (AMD EPYC), summing to 11 min.", "HSE06 single point with band energies (64 atoms, 8 k-points, bands at 2 k-points): 45 s on 32 vCPUs (AMD EPYC).", "HSE06 single point, 4 runs (4 k-points, cell with vacuum): from 77 s (64 atoms) to 5.8 min (128 atoms) on 16 vCPUs (AMD EPYC), summing to 9.9 min.", "Together these used 25 vCPU-hours and 4 s of an H100.", "These runs were for 5 cuts of its faces together."]}}